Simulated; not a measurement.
{"series": "A molecule parts over two of the surface's atoms (the etchant: HF; the surface: amorphous Ta₂O₅ with 4.7 OH per nm²; the atoms to which its halves are drawn: Ta and OH)", "what_changes": "the proton's relay", "about": "These values are gathered from the members' own records, and the series may have further members that aren't given here. A pair of members is compared in the methods that have both. The methods disagree on it if two put it in opposite orders, each by more than any stated margin, and it's otherwise too close to tell if one is within that margin. Signs are counted likewise. A percentage is null where the mean size is within the margin. Agreement between methods doesn't show that they're right.", "quantities": [{"quantity": "the barrier from the lowest earlier minimum on the surface to the saddle, in eV", "methods_and_checks": ["Plane-wave PAW DFT on slabs in VASP 6.6.1, with no zero-point terms. A learned potential proposed the structures, r²SCAN+rVV10 converged them, and any other method is a single point on those. This sort of step hasn't been checked against measurements. Where 17 saddles from the same search were set against experiments, mostly for small molecules on silicon and metals, r²SCAN+rVV10's energy from the gas was off by 0.38 eV on average (70% of their mean size), and too low in 16. These checks, and any counts of repeated searches, are from calculations in our DFT code, another code. The quickest 26 of 28 steps that were searched afresh in both codes had the same sort of outcome, though in one a search found only a part of the path. Their r²SCAN+rVV10 barriers and other energies differed by a mean 0.018 eV (under 2%), and by at most 0.05 eV but for two reaction energies (0.13 and 0.28 eV), whose searches probably found different products. The other 2 weren't compared. RPBE has no dispersion term, so can put a state that dispersion binds, as it does a large adsorbed molecule, far too high. The methods' agreement is therefore also counted without it."], "members": [{"member": "HF", "note": "Its own record lists a doubt.", "r²SCAN+rVV10": 0.45, "HSE06-D3(BJ)": 0.55, "rev-vdW-DF2": 0.49, "RPBE": 0.54}, {"member": "H₂O", "note": "Its own record lists a doubt. Its saddle is very loose, or another motion's. It counts from an adsorbed form off the path, in which one gas lies 6.0 Å from the nearest of the surface's reacting atoms, and 0.44 eV of it in r²SCAN+rVV10 is only the rise from there to the path's start.", "r²SCAN+rVV10": 0.45, "HSE06-D3(BJ)": 0.57, "rev-vdW-DF2": 0.49, "RPBE": 0.56}, {"member": "NH₃", "note": "Only a later part of the step has a saddle."}, {"member": "none", "note": "Its own record lists a doubt. It counts from an adsorbed form off the path, and 0.20 eV of it in r²SCAN+rVV10 is only the rise from there to the path's start. Its path starts after some of the surface's atoms have changed their bonds, whose barrier wasn't calculated.", "r²SCAN+rVV10": 0.49, "HSE06-D3(BJ)": 0.57, "rev-vdW-DF2": 0.53, "RPBE": 0.74}], "agreement": {"margin": 0.03, "all methods but RPBE": {"on_each_member's_sign": {"agree": 3, "disagree": 0}, "on_each_pair's_order": {"agree": 0, "disagree": 0, "too_close_to_tell": 3}}, "all methods": {"on_each_member's_sign": {"agree": 3, "disagree": 0}, "on_each_pair's_order": {"agree": 0, "disagree": 0, "too_close_to_tell": 3}}, "HSE06-D3(BJ) against r²SCAN+rVV10": {"on_each_member's_sign": {"agree": 3, "disagree": 0}, "on_each_pair's_order": {"agree": 0, "disagree": 0, "too_close_to_tell": 3}, "mean_difference": 0.1, "mean_absolute_difference_as_percent_of_the_mean_size": 21.6, "mean_absolute_difference_in_changes_between_members_as_percent_of_their_mean_size": null}, "rev-vdW-DF2 against r²SCAN+rVV10": {"on_each_member's_sign": {"agree": 3, "disagree": 0}, "on_each_pair's_order": {"agree": 2, "disagree": 0, "too_close_to_tell": 1}, "mean_difference": 0.04, "mean_absolute_difference_as_percent_of_the_mean_size": 8.6, "mean_absolute_difference_in_changes_between_members_as_percent_of_their_mean_size": null}, "RPBE against r²SCAN+rVV10": {"on_each_member's_sign": {"agree": 3, "disagree": 0}, "on_each_pair's_order": {"agree": 2, "disagree": 0, "too_close_to_tell": 1}, "mean_difference": 0.15, "mean_absolute_difference_as_percent_of_the_mean_size": 32.4, "mean_absolute_difference_in_changes_between_members_as_percent_of_their_mean_size": null}}}, {"quantity": "the largest rise on the whole way from the reactants to the products, any desorption included, in eV", "methods_and_checks": ["Plane-wave PAW DFT on slabs in VASP 6.6.1, with no zero-point terms. A learned potential proposed the structures, r²SCAN+rVV10 converged them, and any other method is a single point on those. This sort of step hasn't been checked against measurements. Where 17 saddles from the same search were set against experiments, mostly for small molecules on silicon and metals, r²SCAN+rVV10's energy from the gas was off by 0.38 eV on average (70% of their mean size), and too low in 16. These checks, and any counts of repeated searches, are from calculations in our DFT code, another code. The quickest 26 of 28 steps that were searched afresh in both codes had the same sort of outcome, though in one a search found only a part of the path. Their r²SCAN+rVV10 barriers and other energies differed by a mean 0.018 eV (under 2%), and by at most 0.05 eV but for two reaction energies (0.13 and 0.28 eV), whose searches probably found different products. The other 2 weren't compared. RPBE has no dispersion term, so can put a state that dispersion binds, as it does a large adsorbed molecule, far too high. The methods' agreement is therefore also counted without it."], "members": [{"member": "HF", "note": "Its own record lists a doubt. It includes the relay's own desorption. From the lowest adsorbed product found, which lies off the path, the desorption needs 1.46 eV in r²SCAN+rVV10, which is more than any rise on the path.", "r²SCAN+rVV10": 1.36, "HSE06-D3(BJ)": 1.17, "rev-vdW-DF2": 1.19, "RPBE": 0.63}, {"member": "H₂O", "note": "Its own record lists a doubt. It includes the relay's own desorption. In r²SCAN+rVV10 its surface after the step lies 0.15 eV above the lowest product found, so a better way to the gas may need up to that much less.", "r²SCAN+rVV10": 1.64, "HSE06-D3(BJ)": 1.45, "rev-vdW-DF2": 1.46, "RPBE": 0.7}, {"member": "NH₃", "note": "Only a later part of the step has a saddle."}, {"member": "none", "note": "Its own record lists a doubt. Its path starts after some of the surface's atoms have changed their bonds, whose barrier wasn't calculated. In r²SCAN+rVV10 its surface after the step lies 0.98 eV above the lowest product found, so a better way to the gas may need up to that much less.", "r²SCAN+rVV10": 1.46, "HSE06-D3(BJ)": 1.44, "rev-vdW-DF2": 1.39, "RPBE": 1.06}], "agreement": {"margin": 0.03, "all methods but RPBE": {"on_each_member's_sign": {"agree": 3, "disagree": 0}, "on_each_pair's_order": {"agree": 2, "disagree": 0, "too_close_to_tell": 1}}, "all methods": {"on_each_member's_sign": {"agree": 3, "disagree": 0}, "on_each_pair's_order": {"agree": 2, "disagree": 1}}, "HSE06-D3(BJ) against r²SCAN+rVV10": {"on_each_member's_sign": {"agree": 3, "disagree": 0}, "on_each_pair's_order": {"agree": 2, "disagree": 0, "too_close_to_tell": 1}, "mean_difference": -0.133, "mean_absolute_difference_as_percent_of_the_mean_size": 9.0, "mean_absolute_difference_in_changes_between_members_as_percent_of_their_mean_size": 60.7}, "rev-vdW-DF2 against r²SCAN+rVV10": {"on_each_member's_sign": {"agree": 3, "disagree": 0}, "on_each_pair's_order": {"agree": 3, "disagree": 0}, "mean_difference": -0.14, "mean_absolute_difference_as_percent_of_the_mean_size": 9.4, "mean_absolute_difference_in_changes_between_members_as_percent_of_their_mean_size": 39.3}, "RPBE against r²SCAN+rVV10": {"on_each_member's_sign": {"agree": 3, "disagree": 0}, "on_each_pair's_order": {"agree": 2, "disagree": 1}, "mean_difference": -0.69, "mean_absolute_difference_as_percent_of_the_mean_size": 46.4, "mean_absolute_difference_in_changes_between_members_as_percent_of_their_mean_size": 192.9}}}, {"quantity": "the saddle's energy from the gas, in eV", "methods_and_checks": ["Plane-wave PAW DFT on slabs in VASP 6.6.1, with no zero-point terms. A learned potential proposed the structures, r²SCAN+rVV10 converged them, and any other method is a single point on those. This sort of step hasn't been checked against measurements. Where 17 saddles from the same search were set against experiments, mostly for small molecules on silicon and metals, r²SCAN+rVV10's energy from the gas was off by 0.38 eV on average (70% of their mean size), and too low in 16. These checks, and any counts of repeated searches, are from calculations in our DFT code, another code. The quickest 26 of 28 steps that were searched afresh in both codes had the same sort of outcome, though in one a search found only a part of the path. Their r²SCAN+rVV10 barriers and other energies differed by a mean 0.018 eV (under 2%), and by at most 0.05 eV but for two reaction energies (0.13 and 0.28 eV), whose searches probably found different products. The other 2 weren't compared. RPBE has no dispersion term, so can put a state that dispersion binds, as it does a large adsorbed molecule, far too high. The methods' agreement is therefore also counted without it."], "members": [{"member": "HF", "note": "Its own record lists a doubt.", "r²SCAN+rVV10": -0.99, "HSE06-D3(BJ)": -0.8, "rev-vdW-DF2": -0.86, "RPBE": -0.34}, {"member": "H₂O", "note": "Its own record lists a doubt. Its saddle is very loose, or another motion's.", "r²SCAN+rVV10": -1.28, "HSE06-D3(BJ)": -1.0, "rev-vdW-DF2": -1.11, "RPBE": -0.38}, {"member": "NH₃", "note": "Only a later part of the step has a saddle."}, {"member": "none", "note": "Its own record lists a doubt. Its path starts after some of the surface's atoms have changed their bonds, whose barrier wasn't calculated.", "r²SCAN+rVV10": -0.56, "HSE06-D3(BJ)": -0.38, "rev-vdW-DF2": -0.48, "RPBE": 0.04}], "agreement": {"margin": 0.03, "all methods but RPBE": {"on_each_member's_sign": {"agree": 3, "disagree": 0}, "on_each_pair's_order": {"agree": 3, "disagree": 0}}, "all methods": {"on_each_member's_sign": {"agree": 2, "disagree": 1}, "on_each_pair's_order": {"agree": 3, "disagree": 0}}, "HSE06-D3(BJ) against r²SCAN+rVV10": {"on_each_member's_sign": {"agree": 3, "disagree": 0}, "on_each_pair's_order": {"agree": 3, "disagree": 0}, "mean_difference": 0.217, "mean_absolute_difference_as_percent_of_the_mean_size": 23.0, "mean_absolute_difference_in_changes_between_members_as_percent_of_their_mean_size": 13.9}, "rev-vdW-DF2 against r²SCAN+rVV10": {"on_each_member's_sign": {"agree": 3, "disagree": 0}, "on_each_pair's_order": {"agree": 3, "disagree": 0}, "mean_difference": 0.127, "mean_absolute_difference_as_percent_of_the_mean_size": 13.4, "mean_absolute_difference_in_changes_between_members_as_percent_of_their_mean_size": 12.5}, "RPBE against r²SCAN+rVV10": {"on_each_member's_sign": {"agree": 2, "disagree": 1}, "on_each_pair's_order": {"agree": 3, "disagree": 0}, "mean_difference": 0.717, "mean_absolute_difference_as_percent_of_the_mean_size": 76.0, "mean_absolute_difference_in_changes_between_members_as_percent_of_their_mean_size": 41.7}}}, {"quantity": "the adsorption energy, in eV", "methods_and_checks": ["Plane-wave PAW DFT on slabs in VASP 6.6.1, with no zero-point terms. A learned potential proposed the structures, r²SCAN+rVV10 converged them, and any other method is a single point on those. This sort of step hasn't been checked against measurements. Where 17 saddles from the same search were set against experiments, mostly for small molecules on silicon and metals, r²SCAN+rVV10's energy from the gas was off by 0.38 eV on average (70% of their mean size), and too low in 16. These checks, and any counts of repeated searches, are from calculations in our DFT code, another code. The quickest 26 of 28 steps that were searched afresh in both codes had the same sort of outcome, though in one a search found only a part of the path. Their r²SCAN+rVV10 barriers and other energies differed by a mean 0.018 eV (under 2%), and by at most 0.05 eV but for two reaction energies (0.13 and 0.28 eV), whose searches probably found different products. The other 2 weren't compared. RPBE has no dispersion term, so can put a state that dispersion binds, as it does a large adsorbed molecule, far too high. The methods' agreement is therefore also counted without it."], "members": [{"member": "HF", "note": "Its own record lists a doubt.", "r²SCAN+rVV10": -1.44, "HSE06-D3(BJ)": -1.35, "rev-vdW-DF2": -1.34, "RPBE": -0.88}, {"member": "H₂O", "note": "Its own record lists a doubt.", "r²SCAN+rVV10": -1.72, "HSE06-D3(BJ)": -1.58, "rev-vdW-DF2": -1.6, "RPBE": -0.94}, {"member": "NH₃", "note": "Its own record lists a doubt. Its path starts with one bond already parted, for which no saddle was located.", "r²SCAN+rVV10": -1.64, "HSE06-D3(BJ)": -1.58, "rev-vdW-DF2": -1.54, "RPBE": -0.98}, {"member": "none", "note": "Its own record lists a doubt. Its path starts after some of the surface's atoms have changed their bonds, whose barrier wasn't calculated.", "r²SCAN+rVV10": -1.05, "HSE06-D3(BJ)": -0.95, "rev-vdW-DF2": -1.01, "RPBE": -0.7}], "agreement": {"margin": 0.03, "all methods but RPBE": {"on_each_member's_sign": {"agree": 4, "disagree": 0}, "on_each_pair's_order": {"agree": 5, "disagree": 0, "too_close_to_tell": 1}}, "all methods": {"on_each_member's_sign": {"agree": 4, "disagree": 0}, "on_each_pair's_order": {"agree": 5, "disagree": 1}}, "HSE06-D3(BJ) against r²SCAN+rVV10": {"on_each_member's_sign": {"agree": 4, "disagree": 0}, "on_each_pair's_order": {"agree": 5, "disagree": 0, "too_close_to_tell": 1}, "mean_difference": 0.0975, "mean_absolute_difference_as_percent_of_the_mean_size": 6.7, "mean_absolute_difference_in_changes_between_members_as_percent_of_their_mean_size": 11.3}, "rev-vdW-DF2 against r²SCAN+rVV10": {"on_each_member's_sign": {"agree": 4, "disagree": 0}, "on_each_pair's_order": {"agree": 6, "disagree": 0}, "mean_difference": 0.09, "mean_absolute_difference_as_percent_of_the_mean_size": 6.2, "mean_absolute_difference_in_changes_between_members_as_percent_of_their_mean_size": 10.9}, "RPBE against r²SCAN+rVV10": {"on_each_member's_sign": {"agree": 4, "disagree": 0}, "on_each_pair's_order": {"agree": 5, "disagree": 1}, "mean_difference": 0.588, "mean_absolute_difference_as_percent_of_the_mean_size": 40.2, "mean_absolute_difference_in_changes_between_members_as_percent_of_their_mean_size": 62.9}}}, {"quantity": "the reaction energy, in eV", "methods_and_checks": ["Plane-wave PAW DFT on slabs in VASP 6.6.1, with no zero-point terms. A learned potential proposed the structures, r²SCAN+rVV10 converged them, and any other method is a single point on those. This sort of step hasn't been checked against measurements. Where 17 saddles from the same search were set against experiments, mostly for small molecules on silicon and metals, r²SCAN+rVV10's energy from the gas was off by 0.38 eV on average (70% of their mean size), and too low in 16. These checks, and any counts of repeated searches, are from calculations in our DFT code, another code. The quickest 26 of 28 steps that were searched afresh in both codes had the same sort of outcome, though in one a search found only a part of the path. Their r²SCAN+rVV10 barriers and other energies differed by a mean 0.018 eV (under 2%), and by at most 0.05 eV but for two reaction energies (0.13 and 0.28 eV), whose searches probably found different products. The other 2 weren't compared. RPBE has no dispersion term, so can put a state that dispersion binds, as it does a large adsorbed molecule, far too high. The methods' agreement is therefore also counted without it. A relay comes back unchanged, so it can't change this energy. Any differences here only show which forms of the surface and the product each case's search found."], "members": [{"member": "HF", "note": "Its own record lists a doubt. It's to the lowest product found, which is at another bond or site than the path. The path's own is -0.41 eV in r²SCAN+rVV10.", "r²SCAN+rVV10": -0.56, "HSE06-D3(BJ)": -0.52, "rev-vdW-DF2": -0.52, "RPBE": -0.65}, {"member": "H₂O", "note": "Its own record lists a doubt. It's to the lowest product found, which is at another bond or site than the path. The path's own is -0.41 eV in r²SCAN+rVV10.", "r²SCAN+rVV10": -0.57, "HSE06-D3(BJ)": -0.53, "rev-vdW-DF2": -0.53, "RPBE": -0.61}, {"member": "NH₃", "note": "Its own record lists a doubt. It's to the lowest product found, which is at another bond or site than the path. The path's own is -0.41 eV in r²SCAN+rVV10.", "r²SCAN+rVV10": -0.57, "HSE06-D3(BJ)": -0.53, "rev-vdW-DF2": -0.53, "RPBE": -0.61}, {"member": "none", "note": "Its own record lists a doubt. Its path starts after some of the surface's atoms have changed their bonds, whose barrier wasn't calculated. It's to the lowest product found, which is at another bond or site than the path. The path's own is +0.41 eV in r²SCAN+rVV10.", "r²SCAN+rVV10": -0.57, "HSE06-D3(BJ)": -0.53, "rev-vdW-DF2": -0.53, "RPBE": -0.61}], "agreement": {"margin": 0.03, "all methods but RPBE": {"on_each_member's_sign": {"agree": 4, "disagree": 0}, "on_each_pair's_order": {"agree": 0, "disagree": 0, "too_close_to_tell": 6}}, "all methods": {"on_each_member's_sign": {"agree": 4, "disagree": 0}, "on_each_pair's_order": {"agree": 0, "disagree": 0, "too_close_to_tell": 6}}, "HSE06-D3(BJ) against r²SCAN+rVV10": {"on_each_member's_sign": {"agree": 4, "disagree": 0}, "on_each_pair's_order": {"agree": 0, "disagree": 0, "too_close_to_tell": 6}, "mean_difference": 0.04, "mean_absolute_difference_as_percent_of_the_mean_size": 7.0, "mean_absolute_difference_in_changes_between_members_as_percent_of_their_mean_size": null}, "rev-vdW-DF2 against r²SCAN+rVV10": {"on_each_member's_sign": {"agree": 4, "disagree": 0}, "on_each_pair's_order": {"agree": 0, "disagree": 0, "too_close_to_tell": 6}, "mean_difference": 0.04, "mean_absolute_difference_as_percent_of_the_mean_size": 7.0, "mean_absolute_difference_in_changes_between_members_as_percent_of_their_mean_size": null}, "RPBE against r²SCAN+rVV10": {"on_each_member's_sign": {"agree": 4, "disagree": 0}, "on_each_pair's_order": {"agree": 0, "disagree": 0, "too_close_to_tell": 6}, "mean_difference": -0.0525, "mean_absolute_difference_as_percent_of_the_mean_size": 9.3, "mean_absolute_difference_in_changes_between_members_as_percent_of_their_mean_size": null}}}]}